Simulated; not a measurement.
{"material": "amorphous SiO₂/largely crystalline HfO₂ with an oxide layer of 75% Gd and 25% Lu", "family": "dipole layers between amorphous silica and largely crystalline hafnia", "design": {"dopant": "Gd", "codopant": "Lu", "share": 25}, "added_cations_1e14_per_cm2": {"Gd": 5.44, "Lu": 1.81}, "method": "Learned potentials made this structure. NEP89 quenched the two films, and PET-MAD relaxed them, and then, with every mass set to 25 u, melted the middle of the stack at 5000 K, held it at 3200 K for 4.5 ps, cooled it to 1400 K in 9 ps and then to 100 K, and relaxed it. r²SCAN in VASP at 420 eV (PAW, Γ point, dipole correction) then relaxed it for up to 12 steps, towards 0.12 eV/Å. Atoms tagged 0 stayed where the potentials put them, and those tagged 2 moved as one body. A threshold shift is the vacuum step of a blank, which is the same stack with a layer of HfO₂, less this stack's. The learned potential is poor for open 4f shells, so it melted Y in place of Gd, and only the DFT relaxation tells the two apart. There Gd is trivalent, with its 4f electrons held in the core, so their levels are left out of the gap. Our DFT code has no PAW file of Eu, Gd or Yb with 4f in the core, so VASP calculated these cells. The undoped ones are our DFT code's.", "check_against_measurements": "This method missed its check: for six elements, differences between mean shifts were 0.32 V off, where 0.25 was allowed and predicting no change gives 0.44. That supports a large change's direction, and not its size. The other quantities are unchecked. Measured with Gd alone, in other stacks: about −0.35 V from a cap of unknown dose, though +0.11 V without the gate's silicon overlayer (Caraveo-Frescas et al., Applied Physics Letters, 2012). No measured shift was compared for Lu.", "limits": "There is no silicon channel, gate metal or fixed charge, and the layer was put at the interface by hand. The potentials have no explicit long-range electrostatics. PET-MAD's energies favour large dipoles more than r²SCAN's do, so it probably exaggerates differences between layers. The slab's free faces can set its gap. The melt's height is fixed by an assumed volume for each oxide, which the added thickness mostly repeats.", "note": "This is one small glass. Its step scatters from glass to glass by 0.6 to 1.2 V, depending on the layer, so only the mean of many is a prediction. A state's shares are of its weight inside VASP's PAW spheres, and another division would give other shares.", "zero_of_the_shifts": "The blank only adds HfO₂ to HfO₂, which should shift nothing, yet its vacuum step lies 0.26 ± 0.05 V from that of the stack with no layer, for an unknown cause. So the zero of these shifts is unsure by about that much, and those from the blank were mostly more negative than the measured ones.", "threshold_shift_of_all_cells_V": {"mean": -0.464, "standard_error": 0.085, "cells": 128, "mean_from_the_stack_with_no_layer": -0.2}, "r2SCAN": {"vacuum_step_hafnia_less_silica_eV": -0.968, "slab_gap_eV": 3.968, "highest_filled_state_shares": {"Si": 0.0, "O": 0.94, "Hf": 0.06, "Lu": 0.0, "Gd": 0.0}, "lowest_empty_state_shares": {"Si": 0.03, "O": 0.22, "Hf": 0.54, "Lu": 0.04, "Gd": 0.18}, "threshold_shift_V": -0.541, "largest_force_left_eV_per_angstrom": 0.314, "dopants": {"Gd": {"effective_coordination_number": 5.5, "oxygen_bond_angstrom": 2.279, "share_of_its_oxygens_on_Si": 0.39, "share_of_its_oxygens_on_Hf": 0.68}, "Lu": {"effective_coordination_number": 4.84, "oxygen_bond_angstrom": 2.184, "share_of_its_oxygens_on_Si": 0.82, "share_of_its_oxygens_on_Hf": 0.18}}, "Si_O_Si_bridges": 39, "oxygens_on_one_Si": 18, "O_O_bonds": 0}, "structure_from_the_learned_potentials": {"cell_angstrom": [10.5, 10.5, 29.0], "elements": "Si O O O O O O Si O Si O O Si O Si Si O O O O O O O Si O Si Si Si O Si O O Si O Si O O O Si Si O O O O O O Si Si O O O O O O Si Si O O O O O Si Si O O O O Si O Si O Si O Hf Hf O Hf Hf Hf O O Hf Hf O O Hf Hf O Hf O O O O O O O Hf O Hf Hf O O O Hf O O O O O O Hf O O Hf O O O Hf O O O Hf O O O Hf O Hf O O O O O O O Hf Hf O Hf Hf O O O O Lu O O Lu O O O O Gd O Gd O Gd O Gd Gd O O Gd O", "tags": "00010101010100010110011010101001110000010110100111100011001011001011111012222121222122121121212221111221221122111111122222211221112121211221211111111111111111111111", "positions_angstrom": [[4.192, 7.309, 6.2], [10.113, 2.678, 6.876], [5.676, 0.878, 5.078], [1.363, 5.282, 15.857], [7.445, 2.252, 6.584], [8.239, 0.515, 11.059], [2.158, 2.069, 6.355], [9.366, 9.817, 16.407], [2.629, 6.923, 5.973], [4.398, 5.577, 13.563], [1.363, 6.406, 8.301], [2.534, 5.796, 10.604], [7.486, 5.762, 8.535], [6.693, 7.176, 8.421], [5.198, 10.013, 5.897], [8.972, 0.228, 9.604], [8.448, 8.192, 6.334], [7.506, 5.367, 10.098], [7.899, 8.768, 12.295], [10.499, 6.681, 5.933], [5.989, 3.708, 5.21], [3.71, 3.434, 10.113], [1.076, 7.969, 10.344], [3.377, 1.341, 7.15], [0.406, 9.569, 12.377], [1.363, 6.176, 6.673], [1.087, 9.475, 10.87], [5.959, 2.256, 5.96], [9.142, 6.504, 12.739], [1.162, 3.162, 7.036], [6.44, 9.789, 6.918], [0.833, 5.137, 13.201], [1.239, 6.423, 9.896], [0.049, 10.337, 9.911], [8.837, 1.728, 7.181], [5.156, 6.067, 5.841], [8.263, 9.516, 8.737], [6.666, 4.734, 7.58], [5.213, 7.354, 9.038], [1.486, 6.011, 14.425], [4.788, 8.552, 5.294], [5.472, 2.019, 15.013], [4.848, 5.786, 9.422], [4.737, 2.256, 7.06], [8.566, 0.706, 16.374], [1.644, 3.34, 8.592], [6.424, 5.077, 5.986], [5.069, 2.787, 13.634], [9.017, 4.098, 12.161], [7.864, 6.301, 17.013], [3.049, 6.37, 14.018], [8.926, 6.031, 7.851], [8.643, 1.626, 8.788], [3.774, 10.405, 6.566], [3.923, 5.004, 10.462], [10.1, 5.284, 12.149], [4.245, 7.67, 7.798], [7.83, 5.786, 5.486], [4.676, 8.204, 10.271], [1.404, 4.589, 6.35], [6.417, 3.318, 12.831], [7.12, 10.154, 11.959], [8.938, 6.659, 6.341], [8.978, 0.225, 6.569], [2.652, 10.48, 14.54], [2.813, 1.052, 8.648], [0.034, 5.617, 10.629], [2.463, 2.396, 9.651], [1.691, 1.968, 10.972], [4.317, 9.311, 11.384], [7.014, 0.459, 13.352], [8.029, 9.513, 7.126], [0.37, 3.029, 17.387], [9.558, 1.356, 23.495], [4.31, 9.19, 22.394], [0.812, 7.75, 23.919], [6.059, 1.354, 23.496], [4.294, 4.756, 18.485], [9.558, 6.606, 23.494], [4.309, 8.588, 20.043], [2.56, 8.073, 22.102], [7.808, 9.192, 22.397], [2.56, 6.602, 23.491], [4.231, 3.439, 20.293], [0.806, 5.31, 23.861], [0.809, 3.939, 22.393], [1.219, 4.933, 17.853], [7.804, 5.312, 23.868], [2.5, 2.283, 19.84], [7.774, 9.189, 20.324], [7.81, 2.504, 23.921], [2.677, 9.153, 17.974], [6.06, 2.825, 22.106], [5.814, 6.239, 13.991], [7.81, 7.754, 23.922], [4.308, 7.751, 23.92], [7.808, 3.942, 22.395], [2.691, 5.971, 19.038], [9.53, 10.262, 19.827], [6.343, 7.67, 19.958], [5.769, 5.862, 19.308], [2.559, 2.822, 22.1], [4.307, 2.501, 23.92], [9.312, 7.096, 18.14], [7.804, 0.063, 23.87], [9.547, 0.103, 21.91], [8.361, 1.316, 19.576], [0.775, 7.504, 14.471], [0.812, 2.501, 23.919], [2.555, 0.098, 21.909], [2.248, 7.922, 19.445], [8.122, 6.703, 19.652], [0.365, 10.377, 16.128], [9.569, 8.351, 13.385], [0.506, 1.21, 19.528], [5.68, 10.256, 11.182], [0.919, 3.689, 20.18], [0.81, 9.189, 22.393], [9.558, 8.077, 22.106], [6.054, 0.102, 21.91], [0.806, 0.06, 23.863], [4.309, 3.94, 22.393], [2.556, 5.348, 21.908], [6.018, 0.698, 17.945], [3.902, 0.881, 19.412], [6.059, 6.603, 23.495], [6.053, 5.351, 21.908], [7.499, 4.848, 18.648], [4.172, 4.068, 14.093], [0.682, 8.908, 20.223], [4.31, 0.06, 23.865], [9.262, 9.18, 17.913], [6.06, 8.076, 22.106], [6.115, 8.363, 18.124], [9.547, 5.352, 21.909], [10.087, 2.051, 15.842], [9.706, 2.882, 19.298], [9.559, 2.827, 22.106], [2.559, 1.353, 23.493], [4.65, 9.786, 18.185], [4.309, 5.309, 23.864], [9.834, 5.144, 18.592], [7.91, 3.773, 20.261], [0.832, 7.172, 17.897], [7.098, 5.289, 12.114], [2.709, 9.889, 11.129], [4.565, 9.122, 16.123], [1.949, 1.179, 12.915], [2.735, 3.448, 18.171], [8.888, 8.784, 15.241], [4.397, 8.865, 12.9], [4.682, 5.33, 11.918], [6.894, 2.189, 16.618], [4.56, 5.729, 16.79], [2.106, 8.957, 15.842], [0.179, 1.866, 13.94], [5.91, 7.141, 16.182], [5.919, 3.509, 18.175], [8.46, 2.212, 13.051], [4.815, 10.439, 14.334], [4.081, 1.706, 12.929], [8.489, 2.896, 15.049], [6.0, 1.878, 19.872], [8.404, 3.276, 17.722]]}, "structure_after_r2SCAN": {"cell_angstrom": [10.5, 10.5, 29.0], "elements": "Si O O O O O O Si O Si O O Si O Si Si O O O O O O O Si O Si Si Si O Si O O Si O Si O O O Si Si O O O O O O Si Si O O O O O O Si Si O O O O O Si Si O O O O Si O Si O Si O Hf Hf O Hf Hf Hf O O Hf Hf O O Hf Hf O Hf O O O O O O O Hf O Hf Hf O O O Hf O O O O O O Hf O O Hf O O O Hf O O O Hf O O O Hf O Hf O O O O O O O Hf Hf O Hf Hf O O O O Lu O O Lu O O O O Gd O Gd O Gd O Gd Gd O O Gd O", "tags": "00010101010100010110011010101001110000010110100111100011001011001011111012222121222122121121212221111221221122111111122222211221112121211221211111111111111111111111", "positions_angstrom": [[4.192, 7.309, 6.2], [10.113, 2.678, 6.876], [5.676, 0.878, 5.078], [1.418, 5.254, 15.72], [7.445, 2.252, 6.584], [8.272, 0.466, 11.022], [2.158, 2.069, 6.355], [9.404, 9.726, 16.226], [2.629, 6.923, 5.973], [4.401, 5.554, 13.43], [1.363, 6.406, 8.301], [2.518, 5.73, 10.582], [7.486, 5.762, 8.535], [6.693, 7.176, 8.421], [5.198, 10.013, 5.897], [9.002, 0.219, 9.573], [8.448, 8.192, 6.334], [7.494, 5.36, 10.083], [7.888, 8.706, 12.188], [10.499, 6.681, 5.933], [5.989, 3.708, 5.21], [3.718, 3.397, 10.08], [1.109, 7.953, 10.352], [3.377, 1.341, 7.15], [0.41, 9.594, 12.312], [1.363, 6.176, 6.673], [1.112, 9.478, 10.816], [5.959, 2.256, 5.96], [9.131, 6.478, 12.678], [1.162, 3.162, 7.036], [6.44, 9.789, 6.918], [0.84, 5.079, 13.076], [1.247, 6.41, 9.887], [0.08, 10.318, 9.831], [8.837, 1.728, 7.181], [5.156, 6.067, 5.841], [8.263, 9.516, 8.737], [6.666, 4.734, 7.58], [5.213, 7.354, 9.038], [1.5, 5.965, 14.281], [4.788, 8.552, 5.294], [5.432, 2.051, 14.858], [4.813, 5.768, 9.324], [4.737, 2.256, 7.06], [8.622, 0.626, 16.219], [1.644, 3.34, 8.592], [6.424, 5.077, 5.986], [5.042, 2.761, 13.453], [9.005, 4.086, 12.079], [8.012, 6.201, 16.871], [3.059, 6.368, 13.878], [8.926, 6.031, 7.851], [8.643, 1.626, 8.788], [3.774, 10.405, 6.566], [3.925, 4.978, 10.384], [10.078, 5.271, 12.067], [4.245, 7.67, 7.798], [7.83, 5.786, 5.486], [4.646, 8.156, 10.275], [1.404, 4.589, 6.35], [6.405, 3.275, 12.678], [7.118, 10.098, 11.877], [8.938, 6.659, 6.341], [8.978, 0.225, 6.569], [2.696, 10.478, 14.491], [2.813, 1.052, 8.648], [-0.003, 5.627, 10.551], [2.455, 2.383, 9.646], [1.653, 1.944, 10.943], [4.336, 9.327, 11.332], [7.015, 0.406, 13.268], [8.029, 9.513, 7.126], [0.476, 2.939, 17.203], [9.647, 1.216, 23.233], [4.399, 9.049, 22.132], [0.9, 7.61, 23.657], [6.148, 1.214, 23.234], [4.393, 4.64, 18.234], [9.647, 6.465, 23.232], [4.4, 8.476, 19.854], [2.649, 7.933, 21.84], [7.897, 9.052, 22.136], [2.649, 6.462, 23.229], [4.323, 3.324, 20.049], [0.895, 5.17, 23.599], [0.898, 3.799, 22.131], [1.304, 4.821, 17.709], [7.893, 5.172, 23.606], [2.599, 2.18, 19.597], [7.888, 9.044, 20.077], [7.899, 2.364, 23.659], [2.733, 9.014, 17.837], [6.148, 2.685, 21.844], [5.85, 6.169, 13.836], [7.899, 7.614, 23.66], [4.398, 7.61, 23.658], [7.897, 3.802, 22.134], [2.837, 5.862, 18.814], [9.631, 10.156, 19.585], [6.434, 7.542, 19.739], [5.86, 5.775, 19.017], [2.648, 2.682, 21.839], [4.396, 2.361, 23.658], [9.416, 6.977, 18.056], [7.893, -0.077, 23.608], [9.636, -0.037, 21.648], [8.452, 1.187, 19.324], [0.759, 7.444, 14.286], [0.901, 2.361, 23.657], [2.644, -0.042, 21.647], [2.341, 7.779, 19.289], [8.184, 6.536, 19.51], [0.398, 10.268, 15.916], [9.584, 8.318, 13.266], [0.593, 1.107, 19.311], [5.709, 10.239, 11.046], [1.025, 3.592, 19.923], [0.899, 9.049, 22.131], [9.647, 7.937, 21.844], [6.143, -0.038, 21.648], [0.895, -0.08, 23.601], [4.398, 3.8, 22.131], [2.645, 5.208, 21.646], [6.042, 0.553, 17.66], [3.96, 0.777, 19.153], [6.148, 6.462, 23.233], [6.142, 5.211, 21.646], [7.599, 4.732, 18.436], [4.129, 4.041, 13.897], [0.751, 8.786, 19.997], [4.399, -0.081, 23.604], [9.351, 9.049, 17.711], [6.149, 7.935, 21.844], [6.208, 8.283, 17.944], [9.636, 5.212, 21.647], [10.102, 1.997, 15.706], [9.786, 2.772, 19.1], [9.648, 2.686, 21.844], [2.648, 1.213, 23.231], [4.705, 9.644, 17.995], [4.398, 5.168, 23.602], [9.909, 5.015, 18.43], [7.985, 3.625, 20.03], [0.917, 7.025, 17.811], [7.086, 5.24, 12.071], [2.729, 9.892, 11.092], [4.582, 8.95, 15.986], [1.98, 1.113, 12.856], [2.832, 3.346, 17.948], [8.851, 8.726, 15.059], [4.468, 8.871, 12.84], [4.715, 5.338, 11.799], [6.93, 2.111, 16.398], [4.655, 5.594, 16.538], [2.16, 8.831, 15.688], [0.217, 1.824, 13.825], [6.047, 7.034, 16.005], [6.026, 3.407, 17.975], [8.544, 2.131, 12.867], [4.866, 10.421, 14.322], [4.078, 1.654, 12.768], [8.533, 2.843, 14.877], [6.102, 1.74, 19.643], [8.522, 3.157, 17.509]]}, "run_times": ["melt and quench of 2 cells with the learned potential PET-MAD, 64 runs (164 atoms): 1,991 to 5,593 s each on 4 vCPUs (AMD EPYC, Intel Xeon).", "r²SCAN relaxation in VASP, 128 runs (164 atoms): 2,190 to 6,919 s each on 16 vCPUs (AMD EPYC, Intel Xeon).", "a step, with no result as it stopped with an error, 8 runs: 3,705 to 4,633 s each on 16 vCPUs (AMD EPYC, Intel Xeon)."]}